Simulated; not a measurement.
{"what": "The passage of one Cs atom through monolayer 1H-WS₂ with one S vacancy in the upper face.", "series": ["Metals through monolayer 1H-WS₂ with one S vacancy in the upper face (the metal changes)", "Cs through openings in monolayer 1H-WS₂ (the opening changes)", "Cs through sheets with one chalcogen vacancy in the upper face (the sheet changes)"], "method": "Plane-wave PAW DFT in our DFT code, with a smooth cutoff about 330 eV, Gaussian smearing of 0.01 eV, a dipole correction and a search for lower electronic states at each minimum and top. Structures, and every value that names no other method, are from r²SCAN+rVV10 on Γ alone, at its own lattice constant. The values of HSE06+rVV10, rev-vdW-DF2, RPBE are single points at those structures, and not their own minima or saddles. HSE06's rVV10 has our DFT code's own fitted damping. RPBE has no dispersion. Each value under energies includes the change that r²SCAN+rVV10 gave on a Γ-centred 3×3 k-mesh. The periodic cell is neutral, with one guest, and the sheet free-standing, with no substrate, metal film or field. Energies are static, with no zero-point or thermal terms, and with collinear spin and no spin–orbit coupling.", "search": "The learned potential PET-MAD-S 1.6 proposed the structures: it dropped the atom on up to ten spots of each face (or of one, where they're alike) and put it at 16 random places in the sheet, all within 2.4 Å of the defect's middle, and relaxed 8 ways through, of which 2 had their minima relaxed in DFT. The minima and tops given here were then relaxed in r²SCAN+rVV10, with every atom free and the cell fixed, the tops by a climbing elastic band. The atom was also dropped into the widest channel in r²SCAN+rVV10 itself. The path is the lowest over all those hops, which may be joined through copies by symmetry. Hops that looked far lower than the highest weren't climbed. No path was tried on which the atom stays behind in place of one of the sheet's, so a lower route may exist.", "lab_check": "The barriers are unchecked, as we found no measured one for a metal's passage through a known opening. Against related measurements, mostly on supported sheets or bulk crystals, r²SCAN+rVV10 missed two of our marks. Taking a top under the free atom's energy plus 0.3 eV as passable, it gave 4 of 5 reported outcomes (3 of them inferred with DFT's help), but not the only one that was blocked, Au at bilayer silica. For K on graphene it gave a binding 46% (0.46 eV) stronger, and a height just over 7% lower, than those on graphite, against marks of 25% and 7%. It met our marks on 6 bond lengths in graphene's holes (1.2% off on average; 4 are EXAFS fits of N-doped carbon powders) and on adatoms' sites and magnetism (5 of 6 right, but not Co's site).", "known_errors": "The search can miss a lower path or minimum. A second one, with other random starts and twice the effort, moved 5 of 58 random cases' barriers by over 0.1 eV: one down by 0.4 eV (53%), and four up by 8 to 14%. Another learned potential led DFT to a barrier over 0.1 eV lower in 2 of 27 (by 4 to 5%), and to such a deeper minimum in 1 of 28 (by 7% of its binding). Cells about twice as large moved 10 barriers by 0.05 eV on average (1.5% of their mean, but 45% of the smallest), and their binding energies by up to 7%, though the cases that depend most on the k-mesh weren't among them. In 4 cases VASP, on the same structures, differed by up to 0.02 eV in the barrier (at most 8%) and up to 0.13 eV in the binding energy (29% of that one).", "definitions": "A minimum counts if the guest has pulled none of the sheet's atoms from its place and lies within 3.2 Å of the defect's axis, or else only where no other was found. A landing is the lowest such one that an atom dropped from that side relaxed into, which can lie within the sheet, or at which the proposed paths stopped at over 2.1 Å from the middle on that side, if the way from there has the same top. A barrier is the path's top over that landing, so it leaves out the energy to get away again afterwards. The binding energy is the free atom's and the empty sheet's, less that of the deepest minimum that counts, which needn't lie on the path. A height is over the sheet's middle plane, as that lies about the atom. The solid metal is bcc Cs.", "empty_sheet": {"cell": "W27S53", "unstrained_lattice_constant_A": 3.17, "faces_are_alike": false, "widest_straight_channel_radius_to_the_nuclei_A": 1.76, "cell_moment_muB": {"r²SCAN+rVV10": 0.0, "HSE06+rVV10": 0.0, "rev-vdW-DF2": 0.0, "RPBE": 0.0}, "highest_filled_and_lowest_empty_level_from_the_upper_vacuum_eV": {"r²SCAN+rVV10": [-5.93, -4.42], "HSE06+rVV10": [-6.2, -4.24]}, "about": "This is the lowest form that was found from starts near the plain cut. One whose atoms have hopped to other sites could be lower.", "largest_move_as_the_opening_relaxed_A": 0.14}, "free_atom_moment_muB": {"r²SCAN+rVV10": 1.0, "HSE06+rVV10": 1.0, "rev-vdW-DF2": 1.0, "RPBE": 1.0}, "energies": {"barrier_from_above_eV": {"r²SCAN+rVV10": 13.47, "HSE06+rVV10": 12.93, "rev-vdW-DF2": 13.05, "RPBE": 13.69}, "barrier_from_below_eV": {"r²SCAN+rVV10": 13.05, "HSE06+rVV10": 12.5, "rev-vdW-DF2": 12.64, "RPBE": 13.39}, "binding_energy_eV": {"r²SCAN+rVV10": 2.92, "HSE06+rVV10": 2.95, "rev-vdW-DF2": 2.56, "RPBE": 2.02}, "top_over_the_free_atom_eV": {"r²SCAN+rVV10": 10.55, "HSE06+rVV10": 9.98, "rev-vdW-DF2": 10.49, "RPBE": 11.67}, "deepest_minimum_over_the_solid_metal_eV": {"r²SCAN+rVV10": -2.14}, "top_over_the_solid_metal_eV": {"r²SCAN+rVV10": 11.33}, "deepest_minimum_over_an_adatom_on_the_perfect_sheet_eV": {"r²SCAN+rVV10": -1.23, "HSE06+rVV10": -1.31, "rev-vdW-DF2": -1.18, "RPBE": -1.13}, "top_over_an_adatom_on_the_perfect_sheet_eV": {"r²SCAN+rVV10": 12.25, "HSE06+rVV10": 11.62, "rev-vdW-DF2": 11.87, "RPBE": 12.56}}, "agreement": {"barrier_from_above": "The 4 functionals span 0.76 eV (6% of r²SCAN+rVV10's value), and agree on the sign.", "binding_energy": "The 4 functionals span 0.93 eV (32% of r²SCAN+rVV10's value), and agree on the sign.", "top_over_the_free_atom": "The 4 functionals span 1.69 eV (16% of r²SCAN+rVV10's value), and agree on the sign."}, "rates": {"about": "log₁₀ of the passages a second of an atom at the upper landing, by Arrhenius's law with an assumed, and not calculated, attempt frequency of 10¹³ per second. It leaves out getting away on the far side, and the atom's leaving by easier ways.", "at_100_C": {"r²SCAN+rVV10": -168.9, "HSE06+rVV10": -161.6, "rev-vdW-DF2": -163.3, "RPBE": -171.9, "spread_in_decades": 10.3}, "at_400_C": {"r²SCAN+rVV10": -87.8, "HSE06+rVV10": -83.8, "rev-vdW-DF2": -84.7, "RPBE": -89.5, "spread_in_decades": 5.7}}, "landing_from_above": {"height_A": 3.68, "nearest_neighbours_A": {"S": [3.65, 3.65, 3.71, 3.71, 3.71, 3.71], "W": [4.04, 4.09, 4.09]}, "guest_hirshfeld_moment_muB": 0.01, "guest_bader_charge_e": 0.87, "largest_move_of_a_sheet_atom_A": 0.08, "cell_moment_muB": {"r²SCAN+rVV10": 1.0, "HSE06+rVV10": 1.0, "rev-vdW-DF2": 1.0, "RPBE": 1.0}, "highest_filled_and_lowest_empty_level_from_the_upper_vacuum_eV": {"r²SCAN+rVV10": [-4.02, -3.44], "HSE06+rVV10": [-4.32, -3.27]}}, "landing_from_below": {"height_A": -4.4, "nearest_neighbours_A": {"S": [3.38, 3.39, 3.42]}, "guest_hirshfeld_moment_muB": 0.0, "guest_bader_charge_e": 0.91, "largest_move_of_a_sheet_atom_A": 0.08, "cell_moment_muB": {"r²SCAN+rVV10": 1.0, "HSE06+rVV10": 1.0, "rev-vdW-DF2": 1.0, "RPBE": 1.0}, "highest_filled_and_lowest_empty_level_from_the_upper_vacuum_eV": {"r²SCAN+rVV10": [-4.82, -4.23], "HSE06+rVV10": [-5.13, -4.05]}}, "top_of_the_path": {"height_A": -0.69, "nearest_neighbours_A": {"W": [2.6, 2.75, 2.81, 3.53, 3.56], "S": [2.64, 2.91, 2.92, 3.35, 3.4, 3.58, 3.58]}, "guest_hirshfeld_moment_muB": 0.05, "guest_bader_charge_e": 0.55, "sheet_bonds_opened": ["S–W from 2.38 to 5.18 Å"], "sheet_bonds_made": ["S–W from 4.08 to 2.54 Å", "S–W from 4.02 to 2.49 Å"], "largest_move_of_a_sheet_atom_A": 1.62, "cell_moment_muB": {"r²SCAN+rVV10": 1.0, "HSE06+rVV10": 1.0, "rev-vdW-DF2": 1.0, "RPBE": 1.0}, "highest_filled_and_lowest_empty_level_from_the_upper_vacuum_eV": {"r²SCAN+rVV10": [-4.98, -4.6], "HSE06+rVV10": [-5.28, -4.49]}, "energy_of_bending_the_sheet_alone_eV": 8.92}, "path": {"about": "From above to below, in r²SCAN+rVV10, without the finer mesh. Energies count from the landing from above, and the images' include the smearing's entropy.", "steps": [{"minimum_eV": 0.0, "height_A": 3.68, "nearest_neighbours_A": {"S": [3.65, 3.65, 3.71, 3.71, 3.71, 3.71], "W": [4.04, 4.09, 4.09]}}, {"hop": "climbed", "top_eV": 13.42, "images_height_A": [3.68, 3.14, 2.19, 0.74, -0.69, -2.49, -3.77, -4.4, -4.41], "images_eV": [0.0, 2.57, 7.57, 11.47, 13.42, 10.56, 5.11, 0.42, 0.43], "images_cell_moment_muB": [1.0, 1.0, 1.0, 1.0, 1.0, 1.0, 1.0, 1.0, 1.0]}, {"minimum_eV": 0.43, "height_A": -4.41, "nearest_neighbours_A": {"S": [3.39, 3.39, 3.4]}}, {"hop": "not climbed, as it looked far lower than the highest"}, {"minimum_eV": 0.42, "height_A": -4.4, "nearest_neighbours_A": {"S": [3.38, 3.39, 3.42]}}], "crosses_this_far_from_the_axis_A": 1.0, "higher_paths_tops_eV": [15.59]}, "structures": {"about": "Cartesian positions in Å, from r²SCAN+rVV10, of the guest and of 24 of the sheet's atoms about its way.", "cell": [[14.265, 8.236, 0.0], [-14.265, 8.236, 0.0], [0.0, 0.0, 17.0]], "empty": ["W 3.14 -1.81 -0.03", "W 1.51 0.87 -0.09", "S 3.07 0.00 1.52", "S 3.16 0.02 -1.60", "W 4.73 0.92 0.00", "W -1.51 0.87 -0.09", "S 0.00 0.00 -1.70", "W -3.16 3.64 0.00", "S -1.54 2.66 1.52", "S -1.60 2.73 -1.60", "W 0.00 3.63 -0.03", "S 1.54 2.66 1.52", "S 1.60 2.73 -1.60", "W 3.16 3.64 0.00", "S 4.74 2.74 1.58", "W -3.14 -1.81 -0.03", "S -1.54 -2.66 1.52", "S -1.56 -2.75 -1.60", "W 1.57 -4.56 0.00", "W 0.00 -1.75 -0.09", "S 1.54 -2.66 1.52", "S 1.56 -2.75 -1.60", "S -3.07 0.00 1.52", "S -3.16 0.02 -1.60"], "landing_from_above": ["Cs 0.00 0.05 3.57", "W 3.16 -1.81 -0.04", "W 1.58 0.85 -0.12", "S 3.10 -0.01 1.53", "S 3.21 0.00 -1.63", "W 4.75 0.91 0.00", "W -1.58 0.85 -0.12", "S 0.00 0.02 -1.71", "W -3.16 3.64 0.00", "S -1.55 2.63 1.51", "S -1.59 2.75 -1.61", "W 0.00 3.62 -0.03", "S 1.55 2.64 1.51", "S 1.59 2.75 -1.61", "W 3.16 3.64 0.00", "S 4.74 2.73 1.57", "W -3.16 -1.81 -0.04", "S -1.55 -2.64 1.53", "S -1.56 -2.74 -1.59", "W 1.57 -4.55 0.02", "W 0.00 -1.71 -0.07", "S 1.54 -2.64 1.53", "S 1.56 -2.74 -1.59", "S -3.10 -0.01 1.53", "S -3.21 0.00 -1.63"], "landing_from_below": ["Cs 1.63 0.98 -4.48", "W 3.16 -1.82 -0.03", "W 1.58 0.85 -0.12", "S 3.10 -0.01 1.52", "S 3.22 -0.01 -1.62", "W 4.75 0.91 -0.01", "W -1.58 0.85 -0.11", "S -0.01 0.01 -1.69", "W -3.16 3.64 -0.01", "S -1.55 2.64 1.51", "S -1.60 2.74 -1.61", "W -0.01 3.62 -0.03", "S 1.55 2.63 1.50", "S 1.59 2.76 -1.60", "W 3.17 3.65 -0.01", "S 4.74 2.73 1.56", "W -3.16 -1.81 -0.04", "S -1.55 -2.64 1.54", "S -1.56 -2.74 -1.58", "W 1.57 -4.55 0.01", "W -0.01 -1.72 -0.06", "S 1.54 -2.64 1.53", "S 1.56 -2.74 -1.59", "S -3.10 -0.01 1.53", "S -3.20 0.01 -1.62"], "top_of_the_path": ["Cs 0.84 0.46 -0.91", "W 3.32 -1.90 -0.06", "W 2.92 1.67 0.05", "S 3.36 -0.12 1.57", "S 3.63 -0.07 -1.57", "W 5.19 0.67 0.12", "W -1.94 0.64 -0.50", "S -1.00 -0.56 -2.51", "W -3.10 3.57 -0.07", "S -1.47 2.39 1.25", "S -1.54 2.75 -1.73", "W 0.00 3.81 -0.06", "S 1.57 2.94 1.56", "S 1.74 3.15 -1.57", "W 3.17 4.14 0.12", "S 4.64 2.68 1.62", "W -3.38 -1.94 -0.18", "S -1.69 -2.66 1.35", "S -1.95 -3.08 -1.82", "W 1.54 -4.47 -0.07", "W -0.42 -1.96 -0.52", "S 1.34 -2.45 1.24", "S 1.61 -2.70 -1.73", "S -3.17 -0.13 1.36", "S -3.65 -0.14 -1.82"]}, "run_times": ["relaxation with r²SCAN+rVV10 in our DFT code (3 atoms): 5 s on 8 vCPUs (AMD EPYC).", "starting structures, relaxed by the learned potential PET-MAD-S 1.6 (80 atoms): 53 s on 4 vCPUs (AMD EPYC).", "r²SCAN+rVV10 relaxations in our DFT code, with searches for lower electronic states, 23 runs (80 to 81 atoms): 63 to 662 s each on 16 vCPUs (AMD EPYC, Intel Xeon).", "a search for resting places and paths, by the learned potential PET-MAD-S 1.6 (81 atoms): 1,752 s on 8 vCPUs (AMD EPYC).", "r²SCAN+rVV10 climbing elastic band in our DFT code, with a search for lower electronic states at its top, 2 runs (81 atoms): 773 to 836 s each on 16 vCPUs (AMD EPYC).", "single points in our DFT code, with searches for lower electronic states, by r²SCAN+rVV10, rev-vdW-DF2, RPBE, 5 runs (1 to 81 atoms): 49 to 760 s each on 16 vCPUs (AMD EPYC, Intel Xeon).", "HSE06+rVV10 single point in our DFT code, started from r²SCAN+rVV10's, with searches for lower electronic states, 3 runs (81 atoms): 26 to 53 s each on one H100.", "single points in our DFT code, with searches for lower electronic states, by r²SCAN+rVV10 (80 atoms): 935 s on 16 vCPUs (Intel Xeon).", "HSE06+rVV10 single point in our DFT code, started from r²SCAN+rVV10's, with searches for lower electronic states, 2 runs (1 to 80 atoms): 10 to 33 s each on one H200.", "r²SCAN+rVV10 relaxation of the solid metal in our DFT code (1 atoms): 21 s on 8 vCPUs (AMD EPYC)."]}